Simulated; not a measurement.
{"formula": "InGaP2", "space_group": "I-42d", "property": "band gap", "method": {"name": "HSE06, without phonons or spin–orbit coupling, but for the values that name the coupling", "program": "dft", "known_error": "In our tests on 150 semiconductors to which it gave 1 to 4 eV, HSE06 missed the measured gap by 0.3 eV on average, and was up to about 1 eV too narrow in ionic ones."}, "caution": "The crystal's structure or ground state is in some doubt; see the notes after the results.", "structure": {"cell": {"a": 5.691, "c": 11.277}, "sites": [["In", "4a", 0, 0, 0], ["Ga", "4b", 0, 0, 0.5], ["P", "8d", 0.2771, 0.25, 0.125]], "relaxed_in": "r²SCAN", "starting_structure": "a calculated one from the Alexandria database"}, "values": {"band_gap_eV": 1.97, "gap_type": "direct", "valence_top_at": "Γ", "conduction_bottom_at": "Γ", "least_direct_gap_eV": 1.97, "band_gap_with_spin_orbit_eV": 1.95}, "measured": ["Measured on GaInP2 (phase not stated): band gap 1.83 eV (p-type).", "Measured on InGaP2 (alloy, F-43m): band gap 1.9 eV (295 K).", "Measured on Ga0.5In0.5P (alloy, F-43m): band gap 1.9 eV (298 K, direct, random alloy (disordered Ga/In)).", "Measured on Ga0.5In0.5P (alloy, F-43m): band gap 1.85 eV (direct).", "Measured on GaInP2 (phase not stated): band gap 1.8 eV.", "Measured on Ga0.5In0.5P (alloy, F-43m): band gap 1.98 eV."], "ground_state": {"method": "r²SCAN", "program": "dft", "energy_above_hull_meV_per_atom": 12, "band_gap_eV": 1.59, "magnetic_order": "none"}, "notes_on_the_results": {"notes": ["The gap with spin–orbit coupling is HSE06's, less the 0.02 eV that the coupling takes from the gap in r²SCAN on this structure.", "The remaining notes are on the crystal's structure and ground state.", "Learned potentials relaxed some other structures of this formula and put them higher, and DFT didn't calculate them, so one may still be lower."]}, "run_times": {"this_property": ["HSE06 single point with band energies (8 atoms, 75 k-points, bands at 3 k-points): 27 s on 16 vCPUs (AMD EPYC).", "r²SCAN+SOC single point with band energies (8 atoms, 75 k-points, with a search for the band edges): 67 s on 16 vCPUs (AMD EPYC).", "Together these used 25 vCPU-minutes.", "Of these, the runs added for a study of the band edges with spin–orbit coupling used 18 vCPU-minutes."]}}